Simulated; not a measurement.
{"formula": "CoCmO3", "space_group": "R-3c", "property": "orbital make-up of the electronic states", "method": {"name": "r²SCAN+U (U = 2.3 eV on Co), with Löwdin's projections of the states", "program": "our DFT code", "known_error": "In our tests on eleven compounds of Cr to Ni, VASP's U, which acts on other orbitals than our DFT code's, gave the d states 1 to 9 points more of the valence edge, in one made the lowest empty state another band's, and moved the d states' centre up by up to 0.4 eV and the anion's p down by up to 0.6 in the five where those were compared, while another choice of orbitals often changes a share by 10 to 60% of itself."}, "notes": ["Our DFT code projects the states on free atoms' orbitals, made orthogonal by Löwdin's method, and our own script averages over energy, so counts and shares are approximate.", "A shell's centre is the mean energy of the middle 80% of its filled states, over all its element's atoms, and its marks are the means around their 10% and 90% points. Its count includes its share of the bonds, so a formally empty shell has one too.", "What a shell has below the lowest energy that is counted, as in the 2s bands of N, O and F, is left out, so its count can be short.", "Energies are from the valence-band top, and states are counted down to −12 eV. A shell may have gaps between its marks, so its centre is a mean and needn't be a level. Weight in a distant band can pull a mark far out, and the centre too.", "The U lowers the filled states of the shell that it acts on and raises the empty ones, so these figures depend on its size.", "In reality the 5f states of Cm are much changed by spin–orbit coupling and by correlation, which are left out, so their figures are only a rough guide.", "The shares of the highest filled and the lowest empty state are means over any states that are degenerate with them. Those within 0.3 eV can differ, since a flatter band nearby can outweigh that state.", "The rest of the states lies in shells that aren't named, such as most elements' outer s, or in no orbital, as between the atoms. Most metals' empty p shells aren't projected on, so their neighbours' counts and shares take in part of that weight.", "The d shell of Cm is wide enough to take in part of the neighbours' states, so its weight in the filled states can be too high.", "The remaining notes are on the crystal's structure and ground state.", "Nearly all the compounds of Cm from which the hull is built are copies of like elements' compounds, so a missing competing phase is likelier than usual.", "In our tests on oxides, the gap in r²SCAN with a U missed measured ones by 0.5 eV on average, and was about as often too wide as too narrow.", "With spin–orbit coupling a gap in r²SCAN+U is usually too narrow, so it needn't be nearer the real one than the gap without.", "r²SCAN+U can choose the wrong magnetic order, or give one to a crystal that really has none."], "caution": "The crystal's structure or ground state is in some doubt; see the notes after the results.", "structure": {"cell": {"a": 5.409, "c": 12.743}, "sites": [["Co", "6b", 0, 0, 0], ["Cm", "6a", 0, 0, 0.25], ["O", "18e", 0.4296, 0, 0.25]], "relaxed_in": "r²SCAN+U (U = 2.3 eV on Co)", "starting_structure": "a guess, made by putting other elements into another crystal's structure, with its cell estimated from like compounds, by learned potentials and a fit to DFT's volumes"}, "values": {"filled_shells": {"Co 3d": {"electrons_per_atom": 7.1, "centre_eV": -3.01, "lower_mark_eV": -5.4, "upper_mark_eV": -0.8}, "Cm 6d": {"electrons_per_atom": 1.2, "centre_eV": -3.39, "lower_mark_eV": -5.7, "upper_mark_eV": -0.8}, "Cm 5f": {"electrons_per_atom": 7.1, "centre_eV": -0.9, "lower_mark_eV": -2.2, "upper_mark_eV": -0.3}, "O 2p": {"electrons_per_atom": 4.9, "centre_eV": -3.06, "lower_mark_eV": -5.5, "upper_mark_eV": -0.7}}, "shares_within_0.3_eV_of_the_valence_band_top_percent": {"Cm 5f": 54, "O 2p": 35, "Co 3d": 8, "Cm 6d": 2, "the rest": 1}, "shares_within_0.3_eV_of_the_conduction_band_bottom_percent": {"Co 3d": 87, "O 2p": 7, "Cm 6d": 1, "the rest": 6}, "shares_of_the_highest_filled_state_percent": {"Cm 5f": 56, "O 2p": 38, "Co 3d": 4, "Cm 6d": 2, "the rest": 1}, "shares_of_the_lowest_empty_state_percent": {"Co 3d": 92, "O 2p": 1, "Cm 5f": 1, "the rest": 6}}, "ground_state": {"method": "r²SCAN+U", "program": "our DFT code", "energy_above_hull_meV_per_atom": 40, "magnetic_order": "antiferromagnetic"}, "notes_on_the_results": {"notes": ["The remaining notes are on the crystal's structure and ground state.", "Another structure of this formula, one built by analogy with a form of NdCoO₃, in space group Pnma, lies 14 meV per atom below the crystal."]}, "run_times": {"this_property": ["Our DFT code, r²SCAN+U single point with density of states (10 atoms, 6×6×6 k-mesh, 13×13×13 k-mesh for the density of states, spin-polarised): 59 s on 16 vCPUs (Intel Xeon)."]}}